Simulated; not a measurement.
{"subject": "A step of wet etching: the Si–C bond of Si(OH)₃–CH₃, attacked in water by H₃O⁺ (hydrolysis), with 6 further water molecules", "context": "The cluster is a free molecule that stands for one site of a low-k organosilicate, with no lattice to hold it. The etchant is met in acid baths. Clusters and etchants are crossed systematically, so this needn't be a workable etch, and one step's rate isn't a film's etch rate.", "cluster_smiles": "O[Si:1](O)(O)[CH3:2]", "etchant_smiles": "[OH3+:3]", "numbered_atoms": "1 is the centre, 2 leaves it, and 3 or an atom like it attacks. Protons on N, O, S and halogens are free to move, so the names are of the starting forms.", "total_charge": 1, "method": {"search": "A learned potential (OrbMol-v2), with a correction for the solvent that we fitted to DFT, searched at random for the complexes, intermediates and saddles, with protons passing directly or by way of the other molecules. It kept only paths on which the named etchant breaks the named bond, though a water may bind the centre too, and which leave the cluster's other bonds whole. So an attack by another of the molecules, on another bond or on a capping group may be faster. Most of that search ran on a quicker network that we taught to copy the potential, which then refined the lowest. All structures are closed shells, so no path by way of radicals, or of the solid's own electrons and holes, was searched.", "structures_and_vibrations": "B3LYP-D4 in PySCF, in a C-PCM continuum of water with SMD's radii (but at least 2 Å for metals), then converged the lowest candidates, followed each saddle downhill to both its ends by relaxations in short steps, and gave the vibrations, by differences of its forces. Its basis is def2-SVP on H to F, and def2-TZVP on heavier atoms without the main groups' f functions, with diffuse functions on N, chalcogens and halogens. Every structure, vibration and energy here is from DFT or beyond. ", "energies": "Final energies are single points by PySCF, in the def2-TZVPD basis with density fitting, in SMD's continuum of water at 25 °C, with SMD18's radii for Br and I and at least 2 Å for each metal. Elements past Kr have def2's scalar-relativistic core potentials, and there is no other relativity, no spin–orbit coupling and no counterpoise correction. The second continuum is C-PCM, with 1.2 times the van der Waals radii (1.32 Å for H, and at least 2.4 Å for metals) and no surface tensions. The values in a vacuum are on the same structures. There most ions with two or more negative charges don't bind their last electrons, which only the basis holds in. CCSD(T) is a composite estimate of its basis limit in a vacuum, with ωB97M-V's solvation energy added: Hartree–Fock in quadruple zeta, MP2's correlation extrapolated from triple and quadruple zeta (both by PySCF), and Psi4's DLPNO-CCSD(T) less its local MP2 in triple zeta, with its normal cut-offs, but for a tight one on pairs and looser ones on triples. The bases are jun-cc-pV(n+d)Z for H, B to F and Al to Cl, cc-pwCVnZ for the d block, and aug-cc-pwCVnZ less its highest diffuse shell for the heavier p block, with core potentials from Cu on. The d block's outer cores and the heavier p block's d shells are correlated, and other cores are frozen. On 14 small reactions of ours, the local approximation was 0.014 eV (0.6% of their mean size) from canonical CCSD(T) on average, and at most 0.04 eV (3%), and bound every complex a little too weakly.", "charges_and_bond_orders": "Charges, Wiberg's bond orders (both in intrinsic atomic orbitals) and frontier levels are ωB97M-V's in SMD. Atoms are numbered by their lines in that point's own structure, and angles are in degrees.", "free_energies": "A free energy adds to each method's energy the zero-point and thermal terms of a rigid rotor and harmonic oscillator, with Grimme's free-rotor entropy for soft modes, at 1 mol/L. Each state is the lowest arrangement that was found for it, with no symmetry number or entropy of conformers, so values are for one bond. Changes of conformer and of hydrogen bonds, the moves of protons away from an intermediate's centre or within the reactants' and products' complexes, and a metal's uptake of water are all taken to be fast.", "barriers_and_rates": "The barrier is the largest rise in free energy along the path, from the separate reactants, their complex, or any intermediate that is reached before that rise's top. B3LYP-D4, with estimated thermal terms, judges which minima off the path are so reached. But where such a minimum seemed deep enough to raise the barrier, and its way in lay within about 30 kJ/mol of that top, ωB97M-V at 25 °C settles it for all methods. Every method's barrier is along the path that is lowest by ωB97M-V, which needn't be its own lowest. Rates are Eyring's, with no tunnelling or recrossing. The continuum is that of pure water at 25 °C at every temperature, which is a rough stand-in for a hot or concentrated bath, and its own entropy is counted in the energy. Bringing molecules together costs a gas's entropy here, so a barrier from the separate reactants probably grows too fast with temperature, by roughly 15 kJ/mol in 100 K, and these rates give no reliable activation energy."}, "known_errors": "These calculations missed their check against measurements, in every method. On 31 measured rates of molecules in water, ωB97M-V's barriers are 13 kJ/mol (17%) off on average, which is over a hundredfold in rate. It orders 49 of 53 clearly different pairs of molecules' rates rightly, but its differences are about as far off as the measured ones are large. Against 19 etch rates of Si, Ge and their compounds, each taken as one site's barrier, it's 27 kJ/mol (30%) off, and orders only 16 of 21 clear pairs rightly, so it doesn't predict selectivities. Its 22 activation energies are 30 kJ/mol (51%) too low on average. No molecule tested an oxidation, fluoride's attack on Si, or any bond of Si or Ge but Si–O, and nothing tested HfO₂, ZrO₂, a low-k film or any III–V compound but AlN. H₃O⁺ has to stay beside the bond, and one of its own few waters attacks, so its barrier is probably higher than in a bath. Water's own path also runs in such a bath, so a barrier above water's doesn't mean that this etchant slows the step. In our own tests, three new searches in place of the one, with an earlier and less thorough way of following them up, moved 102 barriers by 4 kJ/mol (6%) on average, 13 of them by over 10, and by at most 26. Converging and vibrating the structures again in a triple-zeta basis on every atom moved 21 smaller cases' barriers by 1.2 kJ/mol (1.4%) on average, and by at most 4. The forces leave out the grid's response. Adding it, on a finer grid, moved 34 structures' free energies by 0.3 kJ/mol on average (0.4% of a typical barrier), and by at most 3.", "separate_reactants": {"about": "The zero of every level is the cluster alone at 1 mol/L, and the etchant together with its waters at 1 mol/L, each in the continuum. The etchant's waters are arranged as in a further search, for forms with fewer hydrogen bonds, whose softer vibrations lower the free energy. ", "cluster": {"centre": "Si2", "centre's_charge": 1.86, "centre's_neighbours": [{"atoms": "Si2–C1", "group": "CH₃, which leaves", "length_ang": 1.842, "bond_order": 0.79, "charge": -0.95}, {"atoms": "Si2–O3", "group": "OH", "length_ang": 1.65, "bond_order": 0.74, "charge": -0.92, "hydrogen_bonds_accepted": 0, "angle_from_the_leaving_atom": 114}, {"atoms": "Si2–O4", "group": "OH", "length_ang": 1.65, "bond_order": 0.74, "charge": -0.92, "hydrogen_bonds_accepted": 0, "angle_from_the_leaving_atom": 114}, {"atoms": "Si2–O5", "group": "OH", "length_ang": 1.651, "bond_order": 0.75, "charge": -0.92, "hydrogen_bonds_accepted": 0, "angle_from_the_leaving_atom": 106}], "highest_filled_eV": -11.13, "lowest_empty_eV": 0.699}, "etchant_with_its_waters": {"molecules": "H₃O⁺ + 6 H₂O", "highest_filled_eV": -11.662, "imaginary_modes_counted_as_real_per_cm": ["61i", "9i"]}}, "mechanism": "dissociative: the bond breaks before the new group binds", "lowest_path_found": [{"point": "the reactants' complex", "molecules": "SiCH₆O₃ + H₃O⁺ + 6 H₂O", "free_energy_at_25_C_kJ_per_mol": {"ωB97M-V": 25.6, "PBE0-D3(BJ)": 17.6, "r²SCAN-D4": 16.1, "LC-ωPBE-D3(BJ)": 29.5, "ωB97M-V in C-PCM": 26.6}, "energy_without_thermal_terms_by_ωB97M-V_kJ_per_mol": -63.4, "centre": "Si2", "centre's_charge": 1.83, "centre's_neighbours": [{"atoms": "Si2–C5", "group": "CH₃, which leaves", "length_ang": 1.84, "bond_order": 0.81, "charge": -0.94}, {"atoms": "Si2–O1", "group": "OH", "length_ang": 1.64, "bond_order": 0.78, "charge": -0.93, "hydrogen_bonds_accepted": 0, "angle_from_the_leaving_atom": 109}, {"atoms": "Si2–O3", "group": "OH", "length_ang": 1.657, "bond_order": 0.71, "charge": -0.9, "hydrogen_bonds_accepted": 1, "angle_from_the_leaving_atom": 111}, {"atoms": "Si2–O4", "group": "OH", "length_ang": 1.656, "bond_order": 0.73, "charge": -0.9, "hydrogen_bonds_accepted": 1, "angle_from_the_leaving_atom": 109}]}, {"point": "saddle 1", "what": "Between the two ends of its descents, Si2–C5 breaks and H29 moves from O10 to C5.", "unstable_mode_per_cm": "607i", "that_mode_mostly_changes": ["O10–H29", "C5–H29"], "free_energy_at_25_C_kJ_per_mol": {"ωB97M-V": 177.1, "PBE0-D3(BJ)": 168.1, "r²SCAN-D4": 157.2, "LC-ωPBE-D3(BJ)": 181.4, "ωB97M-V in C-PCM": 177.4}, "energy_without_thermal_terms_by_ωB97M-V_kJ_per_mol": 102.2, "centre": "Si2", "centre's_charge": 1.93, "centre's_neighbours": [{"atoms": "Si2–C5", "group": "CH₄, which leaves", "length_ang": 2.006, "bond_order": 0.43, "charge": -0.92}, {"atoms": "Si2–O1", "group": "OH", "length_ang": 1.61, "bond_order": 0.83, "charge": -0.91, "hydrogen_bonds_accepted": 0, "angle_from_the_leaving_atom": 110}, {"atoms": "Si2–O3", "group": "OH", "length_ang": 1.608, "bond_order": 0.83, "charge": -0.92, "hydrogen_bonds_accepted": 0, "angle_from_the_leaving_atom": 101}, {"atoms": "Si2–O4", "group": "OH", "length_ang": 1.616, "bond_order": 0.79, "charge": -0.9, "hydrogen_bonds_accepted": 1, "angle_from_the_leaving_atom": 108}], "other_changing_bonds": [{"atoms": "C5–H29", "length_ang": 1.249, "bond_order": 0.55}, {"atoms": "O10–H29", "length_ang": 1.485, "bond_order": 0.21}]}, {"point": "intermediate 1", "what": "an intermediate with the bond broken and nothing in its place", "molecules": "SiH₃O₃⁺ + CH₄ + 7 H₂O", "free_energy_at_25_C_kJ_per_mol": {"ωB97M-V": 142.5, "PBE0-D3(BJ)": 139.7, "r²SCAN-D4": 127.8, "LC-ωPBE-D3(BJ)": 153.2, "ωB97M-V in C-PCM": 141.2}, "energy_without_thermal_terms_by_ωB97M-V_kJ_per_mol": 79.4, "centre": "Si2", "centre's_charge": 1.98, "centre's_neighbours": [{"atoms": "Si2–C5", "group": "CH₄, which leaves", "length_ang": 2.964, "bond_order": 0.04, "charge": -0.67}, {"atoms": "Si2–O1", "group": "OH", "length_ang": 1.572, "bond_order": 0.97, "charge": -0.89, "hydrogen_bonds_accepted": 0, "angle_from_the_leaving_atom": 93}, {"atoms": "Si2–O3", "group": "OH", "length_ang": 1.563, "bond_order": 1.0, "charge": -0.9, "hydrogen_bonds_accepted": 0, "angle_from_the_leaving_atom": 85}, {"atoms": "Si2–O4", "group": "OH", "length_ang": 1.578, "bond_order": 0.92, "charge": -0.89, "hydrogen_bonds_accepted": 1, "angle_from_the_leaving_atom": 99}]}, {"point": "saddle 2", "what": "Between the two ends of its descents, H13 moves from O1 to O9.", "unstable_mode_per_cm": "533i", "that_mode_mostly_changes": ["O9–H13", "O1–H13"], "free_energy_at_25_C_kJ_per_mol": {"ωB97M-V": 144.3, "PBE0-D3(BJ)": 138.7, "r²SCAN-D4": 126.1, "LC-ωPBE-D3(BJ)": 153.2, "ωB97M-V in C-PCM": 149.2}, "energy_without_thermal_terms_by_ωB97M-V_kJ_per_mol": 83.5, "centre": "Si2", "centre's_charge": 1.96, "centre's_neighbours": [{"atoms": "Si2–C5", "group": "CH₄, which leaves", "length_ang": 3.053, "bond_order": 0, "charge": -0.68}, {"atoms": "Si2–O1", "group": "O", "length_ang": 1.552, "bond_order": 1.08, "charge": -0.96, "hydrogen_bonds_accepted": 1, "angle_from_the_leaving_atom": 94}, {"atoms": "Si2–O3", "group": "OH", "length_ang": 1.571, "bond_order": 0.96, "charge": -0.9, "hydrogen_bonds_accepted": 0, "angle_from_the_leaving_atom": 85}, {"atoms": "Si2–O4", "group": "OH", "length_ang": 1.59, "bond_order": 0.88, "charge": -0.88, "hydrogen_bonds_accepted": 1, "angle_from_the_leaving_atom": 95}], "other_changing_bonds": [{"atoms": "O1–H13", "length_ang": 1.208, "bond_order": 0.41}, {"atoms": "O9–H13", "length_ang": 1.205, "bond_order": 0.42}]}, {"point": "intermediate 2", "what": "an intermediate with the bond broken and nothing in its place", "molecules": "SiH₂O₃ + CH₄ + H₃O⁺ + 6 H₂O", "free_energy_at_25_C_kJ_per_mol": {"ωB97M-V": 131.8, "PBE0-D3(BJ)": 125.4, "r²SCAN-D4": 115.5, "LC-ωPBE-D3(BJ)": 139.8, "ωB97M-V in C-PCM": 130.3}, "energy_without_thermal_terms_by_ωB97M-V_kJ_per_mol": 68.6, "centre": "Si2", "centre's_charge": 1.93, "centre's_neighbours": [{"atoms": "Si2–C5", "group": "CH₄, which leaves", "length_ang": 3.141, "bond_order": 0, "charge": -0.68}, {"atoms": "Si2–O1", "group": "OH", "length_ang": 1.585, "bond_order": 0.91, "charge": -0.89, "hydrogen_bonds_accepted": 0, "angle_from_the_leaving_atom": 93}, {"atoms": "Si2–O3", "group": "O", "length_ang": 1.544, "bond_order": 1.15, "charge": -1.01, "hydrogen_bonds_accepted": 2, "angle_from_the_leaving_atom": 87}, {"atoms": "Si2–O4", "group": "OH", "length_ang": 1.584, "bond_order": 0.92, "charge": -0.9, "hydrogen_bonds_accepted": 0, "angle_from_the_leaving_atom": 94}], "imaginary_modes_counted_as_real_per_cm": ["9i"]}, {"point": "held point 1", "what": "No lower saddle was found for this part, in which Si2–O9 forms, H19 moves from O11 to O3, H27 moves from O9 to O10 and H31 moves from O7 to O11. In its place this is the structure relaxed with Si2–O9 held apart, from which DFT falls to the bonded side when it's let go.", "force_left_on_that_bond_eV_per_ang": 0.07, "free_energy_at_25_C_kJ_per_mol": {"ωB97M-V": 147.6, "PBE0-D3(BJ)": 142.4, "r²SCAN-D4": 131.6, "LC-ωPBE-D3(BJ)": 156.9, "ωB97M-V in C-PCM": 152.1}, "energy_without_thermal_terms_by_ωB97M-V_kJ_per_mol": 82.4, "centre": "Si2", "centre's_charge": 1.92, "centre's_neighbours": [{"atoms": "Si2–C5", "group": "CH₄, which leaves", "length_ang": 4.13, "bond_order": 0, "charge": -0.67}, {"atoms": "Si2–O1", "group": "OH", "length_ang": 1.59, "bond_order": 0.88, "charge": -0.9, "hydrogen_bonds_accepted": 0, "angle_from_the_leaving_atom": 69}, {"atoms": "Si2–O3", "group": "O", "length_ang": 1.534, "bond_order": 1.25, "charge": -1.05, "hydrogen_bonds_accepted": 1, "angle_from_the_leaving_atom": 61}, {"atoms": "Si2–O4", "group": "OH", "length_ang": 1.593, "bond_order": 0.89, "charge": -0.91, "hydrogen_bonds_accepted": 0, "angle_from_the_leaving_atom": 159}, {"atoms": "Si2–O9", "group": "OH₂", "length_ang": 3.768, "bond_order": 0, "charge": -0.75, "hydrogen_bonds_accepted": 1, "angle_from_the_leaving_atom": 106}], "other_imaginary_modes_counted_as_real_per_cm": ["16i"]}, {"point": "the products' complex", "molecules": "SiH₄O₄ + CH₄ + H₃O⁺ + 5 H₂O", "free_energy_at_25_C_kJ_per_mol": {"ωB97M-V": -58.9, "PBE0-D3(BJ)": -57.4, "r²SCAN-D4": -70.2, "LC-ωPBE-D3(BJ)": -49.9, "ωB97M-V in C-PCM": -58.0}, "energy_without_thermal_terms_by_ωB97M-V_kJ_per_mol": -136.7, "centre": "Si2", "centre's_charge": 1.95, "centre's_neighbours": [{"atoms": "Si2–C5", "group": "CH₄, which leaves", "length_ang": 6.902, "bond_order": 0, "charge": -0.67}, {"atoms": "Si2–O1", "group": "OH", "length_ang": 1.635, "bond_order": 0.76, "charge": -0.91, "hydrogen_bonds_accepted": 0}, {"atoms": "Si2–O3", "group": "OH", "length_ang": 1.654, "bond_order": 0.7, "charge": -0.89, "hydrogen_bonds_accepted": 1}, {"atoms": "Si2–O4", "group": "OH", "length_ang": 1.628, "bond_order": 0.76, "charge": -0.92, "hydrogen_bonds_accepted": 1}, {"atoms": "Si2–O10", "group": "OH", "length_ang": 1.626, "bond_order": 0.78, "charge": -0.93, "hydrogen_bonds_accepted": 0}], "imaginary_modes_counted_as_real_per_cm": ["13i"]}], "barrier": {"at_25_C_kJ_per_mol": {"ωB97M-V": 177.1, "PBE0-D3(BJ)": 168.1, "r²SCAN-D4": 157.2, "LC-ωPBE-D3(BJ)": 181.4, "ωB97M-V in C-PCM": 177.4}, "range_over_the_methods_kJ_per_mol": 24.2, "that_range_as_percent_of_ωB97M-V's_barrier": 14, "by_ωB97M-V_it_runs": "from the separate reactants to saddle 1", "its_parts_by_ωB97M-V_kJ_per_mol": {"energy_in_a_vacuum": 57.7, "the_continuum": 44.5, "zero_point_energy": 9.0, "thermal_enthalpy": -7.8, "minus_T_times_entropy": 73.7}, "the_same_rise_by_the_structures'_B3LYP-D4_kJ_per_mol": 170.0}, "rates": [{"celsius": 25, "barrier_by_ωB97M-V_kJ_per_mol": 177.1, "log10_of_the_rate_per_second_with_1_mol_per_L_of_etchant": {"ωB97M-V": -18.2, "PBE0-D3(BJ)": -16.7, "r²SCAN-D4": -14.8, "LC-ωPBE-D3(BJ)": -19.0, "ωB97M-V in C-PCM": -18.3}, "log10_of_the_dilute_rate_constant_from_the_separate_reactants_by_ωB97M-V_L_per_mol_s": -18.2}, {"celsius": 80, "barrier_by_ωB97M-V_kJ_per_mol": 190.2, "log10_of_the_rate_per_second_with_1_mol_per_L_of_etchant": {"ωB97M-V": -15.3, "PBE0-D3(BJ)": -13.9, "r²SCAN-D4": -12.3, "LC-ωPBE-D3(BJ)": -15.9, "ωB97M-V in C-PCM": -15.3}}, {"celsius": 160, "barrier_by_ωB97M-V_kJ_per_mol": 209.1, "log10_of_the_rate_per_second_with_1_mol_per_L_of_etchant": {"ωB97M-V": -12.3, "PBE0-D3(BJ)": -11.2, "r²SCAN-D4": -9.9, "LC-ωPBE-D3(BJ)": -12.8, "ωB97M-V in C-PCM": -12.3}}], "another_path": {"mechanism": "direct: no adduct of the new group was found to lie on the path", "points": ["the reactants' complex", {"point": "saddle 3", "what": "Between the two ends of its descents, Si2–O12 forms, Si2–C5 breaks, H29 moves from O10 to C5 and H33 moves from O12 to O11.", "unstable_mode_per_cm": "490i", "that_mode_mostly_changes": ["O10–H29", "C5–H29"], "free_energy_at_25_C_kJ_per_mol": {"ωB97M-V": 182.3, "PBE0-D3(BJ)": 174.7, "r²SCAN-D4": 165.3, "LC-ωPBE-D3(BJ)": 185.0, "ωB97M-V in C-PCM": 182.9}, "energy_without_thermal_terms_by_ωB97M-V_kJ_per_mol": 121.4, "centre": "Si2", "centre's_charge": 1.93, "centre's_neighbours": [{"atoms": "Si2–C5", "group": "CH₄, which leaves", "length_ang": 2.001, "bond_order": 0.43, "charge": -0.91}, {"atoms": "Si2–O1", "group": "OH", "length_ang": 1.599, "bond_order": 0.84, "charge": -0.92, "hydrogen_bonds_accepted": 0, "angle_from_the_leaving_atom": 109}, {"atoms": "Si2–O3", "group": "OH", "length_ang": 1.623, "bond_order": 0.79, "charge": -0.89, "hydrogen_bonds_accepted": 0, "angle_from_the_leaving_atom": 101}, {"atoms": "Si2–O4", "group": "OH", "length_ang": 1.61, "bond_order": 0.82, "charge": -0.9, "hydrogen_bonds_accepted": 1, "angle_from_the_leaving_atom": 110}], "other_changing_bonds": [{"atoms": "C5–H29", "length_ang": 1.239, "bond_order": 0.57}, {"atoms": "O10–H29", "length_ang": 1.507, "bond_order": 0.2}], "other_imaginary_modes_counted_as_real_per_cm": ["21i"]}, "the products' complex"], "barrier_at_25_C_kJ_per_mol": {"ωB97M-V": 182.3, "PBE0-D3(BJ)": 174.7, "r²SCAN-D4": 165.3, "LC-ωPBE-D3(BJ)": 185.0, "ωB97M-V in C-PCM": 182.9}}, "net_reaction": {"about": "That bond's reaction with the neutral reagent, between separate molecules in the continuum with no explicit water, each at 1 mol/L but for water, which is pure. Against eight measured equilibria, ωB97M-V's net reactions are 28 kJ/mol (109%) too favourable for the four in which HF replaces a borate's OH, and 6 (47%) off on average for the rest.", "smiles": "C[Si](O)(O)O + O >> C + O[Si](O)(O)O", "free_energy_at_25_C_kJ_per_mol": {"ωB97M-V": -99.2, "PBE0-D3(BJ)": -93.7, "r²SCAN-D4": -103.7, "LC-ωPBE-D3(BJ)": -94.5, "CCSD(T)": -100.1, "ωB97M-V in C-PCM": -107.6}, "energy_without_thermal_terms_by_ωB97M-V_kJ_per_mol": -90.0}, "other_saddles_or_held_points": {"about": "These are the structures' own B3LYP-D4 energies, with no thermal terms, above the reactants' complex. None is on the paths above.", "list": [{"between": ["the reactants' complex", "an adduct"], "is_a_saddle": true, "energy_kJ_per_mol": 80.8, "changing_bonds_ang": ["Si–O 2.23", "O–H 1.46", "O–H 1.07", "O–H 1.05", "O–H 1.42"]}, {"between": ["the reactants' complex", "an adduct"], "is_a_saddle": true, "energy_kJ_per_mol": 86.9, "changing_bonds_ang": ["Si–O 2.27"]}, {"between": ["the products' complex", "an intermediate with the bond whole"], "is_a_saddle": true, "energy_kJ_per_mol": 161.7, "changing_bonds_ang": ["Si–C 2.71", "Si–O 3.47"]}, {"between": ["intermediate 2", "an intermediate with the bond whole"], "is_a_saddle": true, "energy_kJ_per_mol": 168.2, "changing_bonds_ang": ["Si–C 2.80", "O–H 1.17", "O–H 1.24"]}, {"between": ["the reactants' complex", "intermediate 2"], "is_a_saddle": true, "energy_kJ_per_mol": 185.4, "changing_bonds_ang": ["Si–C 2.00", "C–H 1.24", "O–H 1.50"]}]}, "starts_in_the_search": 7807, "series": ["Si–CH₃, with OH or F on the centre, in which what changes is the number of F groups on the centre", "Si–CH₃, with OH or OSiH₃ on the centre, in which what changes is the number of OSiH₃ groups on the centre", "Si–CH₃, with OH or CH₃ on the centre, in which what changes is the number of CH₃ groups on the centre", "Si(OH)₃ bound to an organic group, in which what changes is the group that leaves", "Si(OH)₃ bound to a bridging C, in which what changes is the group that leaves", "Si(OH)₃–CH₃ with each etchant"], "structures_ang": {"the separate cluster": ["C -1.303 -0.130 0.599", "Si 0.368 -0.042 -0.171", "O 1.531 -0.867 0.659", "O 0.465 -0.794 -1.636", "O 0.737 1.563 -0.290", "H -1.301 0.343 1.595", "H -1.620 -1.178 0.714", "H -2.048 0.391 -0.025", "H 1.711 -0.606 1.575", "H -0.128 -0.497 -2.342", "H 1.587 1.818 -0.679"], "the reactants' complex": ["O 1.183 -2.132 0.084", "Si 1.670 -0.650 -0.423", "O 0.532 -0.077 -1.483", "O 1.797 0.411 0.842", "C 3.315 -0.802 -1.233", "O -2.905 -0.914 -0.068", "O -0.485 2.397 -0.936", "O -0.353 0.251 2.525", "O -1.662 -1.418 -2.365", "O -2.003 1.313 0.840", "O 1.729 3.136 0.362", "O -1.107 -2.160 1.599", "H 0.345 -2.209 0.602", "H 0.182 0.840 -1.372", "H 1.083 0.397 1.526", "H 4.059 -1.232 -0.544", "H 3.675 0.187 -1.557", "H 3.252 -1.450 -2.122", "H -3.866 -1.028 -0.122", "H -2.410 0.464 0.429", "H -2.531 -1.138 -0.970", "H 0.308 2.834 -0.517", "H -0.859 3.020 -1.577", "H -0.368 0.453 3.473", "H -0.624 -0.698 2.419", "H -1.461 -2.360 -2.479", "H -0.804 -0.999 -2.102", "H -1.438 1.780 0.126", "H -1.366 0.985 1.564", "H 1.911 2.185 0.552", "H 2.469 3.432 -0.189", "H -1.397 -2.960 2.063", "H -1.870 -1.858 1.052"], "saddle 1": ["O 2.492 0.919 1.137", "Si 0.887 1.035 1.119", "O 0.437 2.276 2.038", "O 0.196 1.090 -0.341", "C 0.061 -0.489 2.129", "O -2.544 1.321 -0.325", "O -2.177 2.728 2.059", "O 1.146 -0.086 -2.482", "O 3.379 -0.505 -0.946", "O 1.394 -1.976 0.289", "O -2.770 -1.409 -0.807", "O -0.368 -2.206 -1.766", "H 2.953 0.447 0.392", "H -0.540 2.506 2.091", "H -1.570 1.317 -0.478", "H -0.948 -0.066 1.994", "H -0.170 -1.570 2.219", "H 0.514 -0.240 3.099", "H 0.584 0.677 -1.173", "H 2.221 -1.653 -0.134", "H -2.919 1.845 -1.050", "H -2.411 3.664 1.961", "H -2.456 2.300 1.215", "H 0.951 0.328 -3.336", "H 0.586 -0.902 -2.423", "H 2.787 -0.310 -1.708", "H 4.277 -0.612 -1.294", "H 0.760 -2.138 -0.457", "H 0.728 -1.034 1.224", "H -2.965 -1.836 0.041", "H -2.758 -0.442 -0.610", "H -0.488 -3.042 -2.241", "H -1.268 -1.938 -1.435"], "intermediate 1": ["O 2.096 1.101 1.529", "Si 0.722 1.652 1.000", "O -0.222 2.403 1.993", "O 0.367 1.641 -0.538", "C -0.757 -0.786 1.812", "O 1.845 -2.652 0.178", "O -2.496 1.624 -1.017", "O -2.558 -1.170 -1.041", "O 3.334 -0.468 -0.026", "O 0.080 -1.910 -1.765", "O 1.807 0.348 -2.165", "O -2.588 2.850 1.370", "H 2.677 0.481 0.931", "H -1.239 2.624 1.754", "H 2.247 -3.488 -0.103", "H -1.702 -0.245 1.942", "H -0.941 -1.869 1.780", "H -0.070 -0.566 2.640", "H 0.952 1.154 -1.245", "H 0.543 -1.098 -2.049", "H 1.153 -2.451 -0.505", "H -1.530 1.734 -1.099", "H -2.612 0.646 -0.994", "H -3.190 -1.541 -1.677", "H -2.808 -1.561 -0.188", "H 2.879 -1.357 0.076", "H 4.284 -0.613 0.106", "H -0.820 -1.626 -1.496", "H -0.314 -0.532 0.832", "H 2.174 0.832 -2.922", "H 2.568 0.065 -1.605", "H -3.190 2.409 1.992", "H -2.691 2.368 0.499"], "saddle 2": ["O 2.054 1.757 0.573", "Si 0.578 1.915 0.123", "O -0.399 2.914 0.841", "O 0.008 1.181 -1.168", "C -0.487 -0.137 2.117", "O -2.743 0.575 -1.157", "O 2.305 -2.139 0.976", "O -2.289 -2.013 -0.189", "O 3.387 -0.111 -0.163", "O 0.348 -2.611 -0.816", "O 1.525 -0.518 -2.360", "O -2.883 2.851 0.373", "H 2.763 0.849 0.211", "H -1.425 2.920 0.657", "H -1.808 0.767 -1.376", "H 0.163 0.505 2.727", "H -0.577 -1.121 2.599", "H -0.045 -0.319 1.123", "H 0.594 0.525 -1.692", "H 0.634 -1.945 -1.472", "H -3.217 0.588 -2.004", "H 1.926 -1.876 1.829", "H 1.524 -2.340 0.388", "H -2.401 -1.974 0.773", "H -2.508 -1.107 -0.504", "H 3.016 -0.935 0.330", "H 4.331 -0.025 0.053", "H -0.581 -2.370 -0.582", "H -1.480 0.316 2.008", "H 2.403 -0.445 -1.937", "H 1.671 -0.409 -3.314", "H -3.384 2.706 1.192", "H -3.001 2.025 -0.161"], "intermediate 2": ["O -2.739 -0.896 0.817", "Si -1.515 -1.271 -0.118", "O -0.803 -0.303 -1.087", "O -1.170 -2.812 0.000", "C 0.596 -0.414 2.044", "O 2.418 2.037 0.018", "O 3.435 -0.304 -0.824", "O -3.762 1.499 0.998", "O -1.435 2.980 1.251", "O 0.795 -3.748 -1.357", "O 1.392 -1.286 -2.364", "O -0.026 2.099 -0.704", "H -3.134 0.032 0.866", "H -0.346 1.139 -0.867", "H -0.399 -3.219 -0.543", "H -0.078 -1.242 2.315", "H 0.020 0.501 1.845", "H 1.195 -0.680 1.162", "H 2.483 2.042 0.985", "H 2.829 1.176 -0.272", "H -4.270 1.758 0.211", "H 2.752 -0.669 -1.439", "H 4.236 -0.203 -1.361", "H -4.386 1.571 1.740", "H 1.270 -0.233 2.894", "H -1.026 2.717 2.091", "H -2.290 2.489 1.216", "H 0.504 -4.378 -2.035", "H 0.576 -0.862 -1.995", "H 1.102 -2.946 -1.852", "H 1.387 -1.098 -3.315", "H -0.576 2.465 0.082", "H 0.964 2.061 -0.402"], "held point 1": ["O -1.271 0.222 0.353", "Si -1.219 1.801 0.178", "O -0.293 2.776 0.917", "O -2.296 2.285 -0.891", "C 0.332 0.659 3.831", "O -3.182 0.417 -2.435", "O 2.372 0.114 -0.148", "O -0.334 -3.139 -0.877", "O 1.244 0.570 -2.394", "O -0.899 -1.106 -2.698", "O 2.309 2.290 1.151", "O 0.613 -1.447 1.004", "H -0.550 -0.353 0.752", "H 1.939 0.296 -1.067", "H -2.720 1.566 -1.483", "H 0.340 1.731 4.076", "H -0.631 0.396 3.373", "H 0.477 0.071 4.749", "H 1.337 2.518 1.140", "H -3.897 -0.112 -2.049", "H -2.412 -0.200 -2.520", "H 1.761 -0.529 0.335", "H 0.329 -2.189 0.409", "H 0.287 -3.785 -1.252", "H -1.106 -3.662 -0.605", "H 1.831 0.455 -3.157", "H 0.482 -0.049 -2.543", "H -0.890 -1.518 -3.576", "H -0.751 -1.849 -2.064", "H 2.531 2.137 2.083", "H 2.373 1.003 0.395", "H 1.143 0.442 3.121", "H 0.750 -1.814 1.892"], "the products' complex": ["O -0.283 1.794 -4.162", "Si 0.172 1.123 -2.742", "O 1.519 0.182 -2.932", "O -0.959 0.139 -2.109", "C -0.512 0.509 4.099", "O -2.029 0.702 0.369", "O 0.442 1.694 0.841", "O 2.168 -1.658 -1.026", "O 1.244 -0.747 1.187", "O 0.434 2.421 -1.799", "O -0.539 -2.391 -1.468", "O -1.142 -1.721 1.200", "H -0.471 1.211 -4.913", "H 0.609 2.317 1.565", "H 0.331 -1.202 1.269", "H -0.906 0.680 5.111", "H -1.315 0.649 3.361", "H 0.298 1.224 3.894", "H 2.291 0.568 -3.375", "H -2.902 1.123 0.403", "H -1.813 0.576 -0.586", "H 1.031 0.243 1.071", "H 0.435 -2.424 -1.383", "H 3.082 -1.981 -1.063", "H 2.071 -0.984 -1.742", "H -0.122 -0.516 4.023", "H 1.669 -1.088 0.318", "H 0.523 2.263 -0.829", "H -0.530 1.498 0.852", "H -0.850 -2.357 -0.539", "H -0.781 -0.835 -1.930", "H -1.515 -2.128 1.997", "H -1.648 -0.886 1.036"], "saddle 3": ["O 0.661 0.661 2.097", "Si 0.249 2.018 1.357", "O 0.854 3.233 2.245", "O 0.643 2.213 -0.192", "C -1.716 2.310 1.599", "O -1.403 -3.614 -1.810", "O -1.362 -2.463 0.651", "O 1.166 -1.657 0.981", "O -0.039 0.485 -2.061", "O -1.838 0.140 -0.051", "O 2.048 -1.122 -1.540", "O 3.382 1.309 -0.951", "H 0.864 -0.213 1.643", "H 0.729 4.153 1.966", "H -2.178 -3.369 -2.339", "H -1.718 3.326 1.178", "H -2.766 1.979 1.456", "H -1.620 2.282 2.695", "H 0.359 1.605 -0.938", "H -1.705 -0.769 0.318", "H -0.650 -3.241 -2.295", "H -1.440 -2.936 -0.218", "H -1.857 -2.986 1.299", "H 0.265 -2.074 0.924", "H 1.698 -2.232 1.552", "H -0.155 0.762 -2.982", "H 0.714 -0.162 -2.037", "H -1.296 0.172 -0.874", "H -1.624 1.308 0.876", "H 2.336 -1.902 -2.037", "H 1.783 -1.441 -0.641", "H 2.588 1.796 -0.669", "H 3.028 0.429 -1.201"]}, "run_times": ["search by a learned potential (OrbMol-v2) plus a model of solvation (33 atoms): 755 s on 32 vCPUs (AMD EPYC).", "convergence of saddles, with the descents to their ends, by B3LYP-D4 in C-PCM water, in PySCF, 18 runs (33 atoms): 96 to 2,095 s each on 8 vCPUs (AMD EPYC, Intel Xeon).", "relaxation of the lowest candidates by B3LYP-D4 in C-PCM water, in PySCF, 5 runs (33 atoms): 53 to 627 s each on 8 vCPUs (AMD EPYC, Intel Xeon).", "vibrations by B3LYP-D4 in C-PCM water, in PySCF, 8 runs (33 atoms): 662 to 1,283 s each on 32 vCPUs (AMD EPYC, Intel Xeon).", "def2-TZVPD single points in PySCF, in four functionals in SMD water, and in ωB97M-V also in C-PCM and a vacuum, 11 runs (33 atoms): 605 to 914 s each on 8 vCPUs (AMD EPYC, Intel Xeon).", "search by a learned potential (OrbMol-v2) plus a model of solvation, 2 runs (11 to 22 atoms): 84 to 898 s each on 16 vCPUs (AMD EPYC).", "relaxation of the lowest candidates by B3LYP-D4 in C-PCM water, in PySCF, 5 runs (3 to 22 atoms): 17 to 239 s each on 4 vCPUs (AMD EPYC).", "vibrations by B3LYP-D4 in C-PCM water, in PySCF, 4 runs (3 to 11 atoms): 7 to 157 s each on 4 vCPUs (AMD EPYC).", "vibrations by B3LYP-D4 in C-PCM water, in PySCF (22 atoms): 265 s on 16 vCPUs (AMD EPYC).", "search by a learned potential (OrbMol-v2) plus a model of solvation, 3 runs (3 to 9 atoms): 10 to 208 s each on 4 vCPUs (AMD EPYC).", "def2-TZVPD single points in PySCF, in four functionals in SMD water, and in ωB97M-V also in C-PCM and a vacuum, 5 runs (3 to 22 atoms): 18 to 389 s each on 4 vCPUs (AMD EPYC, Intel Xeon)."]}